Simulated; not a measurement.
{"material": "amorphous SiO₂/largely crystalline HfO₂ with an oxide layer of 75% Ta and 25% P", "family": "dipole layers between amorphous silica and largely crystalline hafnia", "design": {"dopant": "Ta", "codopant": "P", "share": 25}, "added_cations_1e14_per_cm2": {"P": 1.81, "Ta": 5.44}, "method": "Learned potentials made this structure. NEP89 quenched the two films, and PET-MAD relaxed them, and then, with every mass set to 25 u, melted the middle of the stack at 5000 K, held it at 3200 K for 4.5 ps, cooled it to 1400 K in 9 ps and then to 100 K, and relaxed it. r²SCAN at 500 eV (PAW, Γ point, dipole correction) then relaxed it for up to 12 steps, towards 0.12 eV/Å. Atoms tagged 0 stayed where the potentials put them, and those tagged 2 moved as one body. The undoped stacks' and crystalline oxides' values were calculated beforehand in the DFT code, with the same PAW files. A threshold shift is the vacuum step of a blank, which is the same stack with a layer of HfO₂, less this stack's. In trials with P alone, no chain of bonds joined the silica to the hafnia in 3 of 16 cells. The shift of such a cell is that of two separate faces with the oxide between them, and not of a bonded gate stack.", "check_against_measurements": "This method missed its check: for six elements, differences between mean shifts were 0.32 V off, where 0.25 was allowed and predicting no change gives 0.44. That supports a large change's direction, and not its size. The other quantities are unchecked.", "limits": "There is no silicon channel, gate metal or fixed charge, and the layer was put at the interface by hand. The potentials have no explicit long-range electrostatics. PET-MAD's energies favour large dipoles more than r²SCAN's do, so it probably exaggerates differences between layers. The slab's free faces can set its gap. The melt's height is fixed by an assumed volume for each oxide, which the added thickness mostly repeats.", "note": "This is one small glass. Its step scatters from glass to glass by 0.6 to 1.2 V, depending on the layer, so only the mean of many is a prediction. A state's shares are as the DFT code divides it among the atoms, and another division would give other shares.", "zero_of_the_shifts": "The blank only adds HfO₂ to HfO₂, which should shift nothing, yet its vacuum step lies 0.26 ± 0.05 V from that of the stack with no layer, for an unknown cause. So the zero of these shifts is unsure by about that much, and those from the blank were mostly more negative than the measured ones. This layer's mean shift is negative from the blank and positive from the stack with no layer, so the calculation doesn't show which way it moves a threshold.", "threshold_shift_of_all_cells_V": {"mean": -0.209, "standard_error": 0.077, "cells": 125, "mean_from_the_stack_with_no_layer": 0.042}, "r2SCAN": {"vacuum_step_hafnia_less_silica_eV": -1.757, "slab_gap_eV": 3.479, "highest_filled_state_shares": {"O": 0.94, "Si": 0.0, "Hf": 0.03, "P": 0.0, "Ta": 0.02}, "lowest_empty_state_shares": {"O": 0.34, "Si": 0.0, "Hf": 0.08, "P": 0.0, "Ta": 0.58}, "threshold_shift_V": 0.237, "largest_force_left_eV_per_angstrom": 0.118, "dopants": {"P": {"effective_coordination_number": 3.96, "oxygen_bond_angstrom": 1.539, "share_of_its_oxygens_on_Si": 0.0, "share_of_its_oxygens_on_Hf": 0.5}, "Ta": {"effective_coordination_number": 4.74, "oxygen_bond_angstrom": 1.935, "share_of_its_oxygens_on_Si": 0.12, "share_of_its_oxygens_on_Hf": 0.52}}, "Si_O_Si_bridges": 46, "oxygens_on_one_Si": 4, "O_O_bonds": 0}, "structure_from_the_learned_potentials": {"cell_angstrom": [10.5, 10.5, 30.0], "elements": "O Si O Si O O O Si O O Si Si O O Si Si O Si O Si O O O O O O Si O O Si Si O Si O O O O O O O O O Si O Si Si Si Si O O O O O O O O Si Si O O O O Si Si O O Si O O O O Si O O Hf O Hf O O O O O O O Hf Hf O Hf O O O O O O O O O O O Hf O Hf O O O Hf Hf O Hf O Hf O O O O Hf O O O O O Hf Hf Hf O Hf O Hf O O O O O Hf Hf O Hf Hf Hf O Hf O Hf O O P O O O O O Ta O O O O O O Ta O O O Ta O O Ta Ta O O P O Ta", "tags": "1001101011100111000101100011100111001000000110010111100010001011001111101211211111111112221221112222222121112221222121212221111122212112222111221111111111111111111111111111", "positions_angstrom": [[6.225, 1.134, 12.343], [8.084, 5.656, 6.636], [2.458, 1.23, 7.832], [0.641, 1.688, 11.814], [4.002, 6.067, 9.952], [4.621, 7.228, 5.541], [2.541, 3.144, 9.857], [8.967, 0.831, 7.22], [4.332, 3.961, 16.861], [5.937, 7.541, 10.017], [2.994, 3.415, 11.398], [7.81, 8.662, 6.837], [7.625, 8.585, 8.47], [8.456, 6.915, 10.638], [3.191, 6.402, 11.317], [6.423, 9.005, 9.452], [8.011, 5.58, 8.264], [2.859, 3.557, 5.803], [8.404, 7.239, 6.309], [7.131, 7.629, 11.153], [5.014, 1.647, 7.278], [10.486, 8.702, 13.579], [9.761, 2.481, 11.6], [6.356, 9.006, 6.205], [0.539, 3.223, 8.0], [4.599, 8.04, 8.004], [6.024, 2.425, 11.392], [9.228, 4.536, 10.332], [6.677, 7.078, 12.565], [5.016, 5.669, 5.955], [3.93, 6.607, 8.43], [7.163, 9.288, 10.91], [1.249, 7.38, 9.285], [2.775, 4.943, 11.888], [9.648, 1.973, 6.271], [4.716, 5.544, 7.533], [1.03, 0.884, 10.438], [10.43, 6.488, 8.988], [6.643, 5.344, 5.871], [5.637, 10.237, 8.794], [2.336, 6.854, 8.188], [2.965, 3.714, 7.414], [6.07, 1.26, 8.425], [7.247, 3.44, 11.71], [5.339, 7.672, 13.319], [10.417, 3.417, 6.482], [4.815, 8.59, 6.475], [9.762, 9.868, 12.702], [9.85, 0.458, 8.514], [9.821, 9.636, 11.07], [8.241, 10.105, 13.256], [1.947, 2.52, 12.27], [1.849, 7.186, 10.798], [3.967, 4.629, 5.208], [7.546, 1.38, 7.778], [0.984, 8.976, 9.08], [6.651, 0.006, 13.418], [3.644, 0.997, 6.69], [3.87, 9.921, 6.26], [9.304, 4.615, 6.251], [4.54, 3.026, 11.662], [1.226, 3.705, 5.499], [9.017, 5.892, 9.516], [8.843, 3.809, 11.726], [8.76, 9.914, 6.432], [3.258, 1.998, 5.443], [0.133, 10.208, 9.742], [5.583, 9.285, 13.325], [6.046, 2.096, 9.795], [9.259, 4.291, 16.718], [0.249, 0.648, 13.004], [2.073, 2.758, 8.366], [9.999, 7.862, 19.4], [3.12, 8.981, 22.97], [5.05, 3.466, 18.715], [9.92, 2.533, 19.144], [1.368, 7.867, 23.256], [4.549, 6.721, 17.133], [8.54, 10.411, 20.655], [4.888, 1.982, 21.12], [1.427, 8.106, 17.407], [8.142, 5.164, 20.284], [4.836, 5.051, 20.212], [1.356, 5.099, 20.837], [10.1, 1.224, 20.626], [1.41, 8.863, 19.373], [8.44, 2.342, 21.273], [10.118, 10.454, 24.359], [8.367, 4.052, 24.785], [4.866, 4.051, 24.792], [5.377, 7.08, 14.782], [8.37, 1.246, 24.734], [1.37, 9.306, 24.782], [4.812, 7.574, 21.075], [4.572, 4.428, 14.59], [1.495, 7.652, 21.014], [10.117, 8.982, 22.969], [8.367, 9.304, 24.785], [4.867, 6.494, 24.735], [3.119, 5.201, 24.361], [10.115, 1.204, 22.774], [3.12, 10.451, 24.361], [1.365, 6.495, 24.728], [2.403, 5.374, 18.532], [1.364, 1.247, 24.731], [6.797, 1.265, 20.744], [10.018, 6.162, 20.563], [1.338, 2.552, 17.369], [6.618, 10.452, 24.361], [3.12, 3.732, 22.97], [8.366, 2.616, 23.259], [6.193, 9.96, 19.969], [6.614, 3.732, 22.971], [3.12, 1.205, 22.779], [4.868, 9.302, 24.788], [1.21, 3.707, 19.176], [6.612, 6.455, 22.779], [2.411, 5.028, 15.842], [6.615, 8.983, 22.969], [1.306, 2.449, 21.052], [10.118, 6.454, 22.774], [8.366, 7.867, 23.258], [6.616, 5.2, 24.363], [8.195, 8.815, 19.571], [6.589, 7.572, 19.1], [8.384, 3.863, 18.419], [3.152, 2.827, 19.352], [5.825, 5.515, 15.912], [1.371, 4.053, 24.784], [3.119, 6.455, 22.777], [4.871, 1.245, 24.737], [1.257, 10.472, 20.602], [8.369, 6.493, 24.728], [3.06, 6.212, 20.547], [6.478, 6.228, 20.657], [10.119, 3.73, 22.969], [4.868, 7.864, 23.26], [1.37, 2.616, 23.257], [10.119, 5.201, 24.358], [8.219, 7.59, 21.17], [3.021, 1.259, 20.622], [7.615, 5.418, 15.114], [4.867, 2.614, 23.261], [6.616, 1.206, 22.777], [1.375, 10.335, 15.481], [9.52, 10.268, 17.197], [6.453, 0.603, 14.955], [0.11, 3.175, 14.844], [2.441, 7.561, 15.276], [3.22, 7.676, 19.032], [6.782, 2.752, 19.432], [9.449, 4.964, 14.982], [10.178, 5.042, 18.926], [5.051, 1.633, 17.683], [7.57, 2.228, 17.097], [8.022, 10.169, 17.723], [9.666, 8.988, 16.388], [10.384, 6.552, 15.246], [4.935, 8.835, 19.031], [5.436, 9.522, 17.433], [6.549, 4.777, 17.827], [4.023, 7.265, 12.414], [0.812, 8.474, 15.303], [9.218, 4.64, 13.051], [10.35, 10.247, 18.502], [6.464, 0.825, 16.836], [2.726, 6.645, 17.051], [3.502, 10.105, 19.514], [9.754, 1.015, 16.386], [3.48, 3.947, 15.552], [2.858, 2.606, 15.177], [1.019, 1.857, 15.731]]}, "structure_after_r2SCAN": {"cell_angstrom": [10.5, 10.5, 30.0], "elements": "O Si O Si O O O Si O O Si Si O O Si Si O Si O Si O O O O O O Si O O Si Si O Si O O O O O O O O O Si O Si Si Si Si O O O O O O O O Si Si O O O O Si Si O O Si O O O O Si O O Hf O Hf O O O O O O O Hf Hf O Hf O O O O O O O O O O O Hf O Hf O O O Hf Hf O Hf O Hf O O O O Hf O O O O O Hf Hf Hf O Hf O Hf O O O O O Hf Hf O Hf Hf Hf O Hf O Hf O O P O O O O O Ta O O O O O O Ta O O O Ta O O Ta Ta O O P O Ta", "tags": "1001101011100111000101100011100111001000000110010111100010001011001111101211211111111112221221112222222121112221222121212221111122212112222111221111111111111111111111111111", "positions_angstrom": [[6.088, 1.024, 12.182], [8.084, 5.656, 6.636], [2.458, 1.23, 7.832], [0.563, 1.621, 11.803], [3.968, 6.028, 9.942], [4.621, 7.228, 5.541], [2.503, 3.108, 9.862], [8.967, 0.831, 7.22], [3.902, 3.706, 16.658], [5.921, 7.478, 9.955], [2.906, 3.377, 11.406], [7.81, 8.662, 6.837], [7.625, 8.585, 8.47], [8.432, 6.838, 10.646], [3.123, 6.346, 11.288], [6.404, 8.972, 9.442], [8.011, 5.58, 8.264], [2.859, 3.557, 5.803], [8.404, 7.239, 6.309], [7.076, 7.526, 11.122], [5.014, 1.647, 7.278], [10.232, 8.528, 13.4], [9.657, 2.353, 11.542], [6.356, 9.006, 6.205], [0.539, 3.223, 8.0], [4.599, 8.04, 8.004], [5.914, 2.387, 11.338], [9.205, 4.448, 10.255], [6.606, 6.94, 12.521], [5.016, 5.669, 5.955], [3.93, 6.607, 8.43], [7.114, 9.193, 10.927], [1.243, 7.382, 9.271], [2.66, 4.905, 11.853], [9.648, 1.973, 6.271], [4.716, 5.544, 7.533], [1.03, 0.822, 10.459], [10.43, 6.488, 8.988], [6.643, 5.344, 5.871], [5.637, 10.237, 8.794], [2.336, 6.854, 8.188], [2.965, 3.714, 7.414], [6.07, 1.26, 8.425], [7.163, 3.361, 11.654], [5.275, 7.538, 13.279], [10.417, 3.417, 6.482], [4.815, 8.59, 6.475], [9.627, 9.814, 12.619], [9.85, 0.458, 8.514], [9.72, 9.651, 10.994], [8.132, 10.114, 13.195], [1.828, 2.503, 12.262], [1.816, 7.181, 10.786], [3.967, 4.629, 5.208], [7.546, 1.38, 7.778], [0.984, 8.976, 9.08], [6.52, -0.086, 13.263], [3.644, 0.997, 6.69], [3.87, 9.921, 6.26], [9.304, 4.615, 6.251], [4.449, 2.987, 11.679], [1.226, 3.705, 5.499], [9.026, 5.855, 9.508], [8.757, 3.7, 11.615], [8.76, 9.914, 6.432], [3.258, 1.998, 5.443], [0.116, 10.193, 9.72], [5.517, 9.145, 13.226], [5.947, 2.146, 9.741], [8.827, 3.983, 16.585], [0.172, 0.556, 12.998], [2.073, 2.758, 8.366], [9.501, 7.492, 19.15], [2.61, 8.48, 22.721], [4.552, 3.085, 18.493], [9.454, 2.157, 18.94], [0.857, 7.366, 23.006], [4.105, 6.49, 16.992], [8.03, 9.976, 20.388], [4.382, 1.49, 20.894], [0.949, 7.717, 17.218], [7.687, 4.757, 20.087], [4.336, 4.619, 19.998], [0.898, 4.653, 20.644], [9.608, 0.778, 20.365], [0.924, 8.468, 19.174], [7.945, 1.875, 21.019], [9.608, 9.953, 24.109], [7.857, 3.55, 24.535], [4.356, 3.55, 24.543], [5.251, 6.931, 14.744], [7.859, 0.744, 24.484], [0.86, 8.804, 24.533], [4.326, 7.101, 20.858], [4.134, 4.246, 14.411], [0.948, 7.187, 20.774], [9.607, 8.48, 22.72], [7.856, 8.802, 24.535], [4.357, 5.993, 24.486], [2.609, 4.7, 24.111], [9.605, 0.703, 22.525], [2.61, 9.949, 24.112], [0.854, 5.994, 24.478], [1.959, 4.972, 18.336], [0.854, 0.746, 24.482], [6.293, 0.821, 20.49], [9.573, 5.786, 20.334], [0.902, 2.191, 17.16], [6.108, 9.951, 24.112], [2.61, 3.23, 22.72], [7.856, 2.115, 23.009], [5.687, 9.54, 19.631], [6.104, 3.231, 22.722], [2.609, 0.703, 22.529], [4.358, 8.801, 24.539], [0.745, 3.296, 18.984], [6.102, 5.954, 22.53], [1.947, 4.726, 15.646], [6.105, 8.482, 22.719], [0.816, 1.989, 20.808], [9.607, 5.952, 22.525], [7.856, 7.366, 23.009], [6.106, 4.699, 24.113], [7.686, 8.393, 19.306], [6.082, 7.166, 18.827], [7.926, 3.5, 18.259], [2.681, 2.396, 19.13], [5.454, 5.238, 15.756], [0.86, 3.552, 24.535], [2.609, 5.953, 22.528], [4.361, 0.744, 24.488], [0.783, 10.021, 20.432], [7.859, 5.991, 24.479], [2.588, 5.775, 20.32], [5.986, 5.8, 20.381], [9.609, 3.228, 22.72], [4.358, 7.363, 23.01], [0.859, 2.114, 23.008], [9.608, 4.7, 24.108], [7.7, 7.171, 20.91], [2.534, 0.802, 20.365], [7.201, 4.985, 14.913], [4.357, 2.113, 23.012], [6.106, 0.705, 22.528], [1.011, 10.007, 15.399], [9.102, 9.955, 16.982], [6.197, 0.514, 14.765], [-0.305, 2.896, 14.701], [2.074, 7.248, 15.116], [2.716, 7.283, 18.837], [6.253, 2.383, 19.262], [9.087, 4.682, 14.869], [9.744, 4.67, 18.734], [4.598, 1.309, 17.397], [7.174, 1.895, 16.998], [7.6, 9.825, 17.498], [9.258, 8.677, 16.179], [9.995, 6.288, 15.144], [4.454, 8.418, 18.637], [4.982, 9.211, 17.103], [6.098, 4.463, 17.677], [3.956, 7.175, 12.393], [0.441, 8.163, 15.147], [9.088, 4.548, 12.932], [9.933, 9.938, 18.293], [6.068, 0.523, 16.631], [2.274, 6.307, 16.886], [3.004, 9.692, 19.193], [9.326, 0.699, 16.162], [3.052, 3.689, 15.35], [2.466, 2.333, 14.99], [0.618, 1.523, 15.512]]}, "run_times": ["melt and quench of 2 cells with the learned potential PET-MAD, 64 runs (172 atoms): 3,131 to 8,071 s each on 4 vCPUs (AMD EPYC).", "r²SCAN relaxation, 128 runs (172 atoms): 114 to 1,486 s each on 16 vCPUs (AMD EPYC, Intel Xeon).", "HSE06 single point, 4 runs (172 atoms): 612 to 1,026 s each on 16 vCPUs (AMD EPYC, Intel Xeon)."]}